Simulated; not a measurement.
{"formula": "CuCo2Se4", "space_group": "C2/m", "property": "relaxed structure and formation energy", "method": {"name": "r²SCAN", "program": "dft", "known_error": "On compounds other than oxides and halides in our tests, it missed measured formation enthalpies by 0.06 eV per atom and volumes by 1.6% on average. Its competing phases and elements may have used any of our builds. Put on one zero, their energies agreed within 0.13 meV per atom in nine of ten, but about one magnetic run in fifty ended in another state."}, "notes": ["A learned potential took the relaxation's first steps, and DFT finished it. No distortion of lower symmetry was looked for, except any that an order of spins or orbitals brings, so the crystal may be unstable against one.", "The hull is built from a list of measured and predicted phases of these elements, in the same method. Most of those were relaxed by a learned potential and then loosely by DFT, which in a few left the potential's cell as it was.", "In our tests the cohesive energies of 22 transition metals missed by 0.4 eV per atom on average, and a compound carries its elements' errors in proportion.", "The states at the Fermi level are averaged over about 0.1 eV.", "A label such as Se1 counts that element's sites, in the structure's order.", "The formation energy is relative to fcc Cu, ferromagnetic fcc Co (lower in r²SCAN than its usual form) and trigonal Se."], "structure": {"cell": {"a": 12.345, "b": 3.607, "c": 6.141, "beta": 118.84}, "sites": [["Cu", "2a", 0, 0, 0], ["Co", "4i", 0.2539, 0, 0.2435], ["Se", "4i", 0.1355, 0, 0.8004], ["Se", "4i", 0.3603, 0, 0.6917]], "relaxed_in": "r²SCAN", "before_relaxation": {"source": "a calculated one from the Alexandria database", "space_group": "C2/m", "cell": {"a": 12.326, "b": 3.653, "c": 6.236, "beta": 120.1}, "sites": [["Cu", "2a", 0, 0, 0], ["Co", "4i", 0.2527, 0, 0.2422], ["Se", "4i", 0.1366, 0, 0.7973], ["Se", "4i", 0.3604, 0, 0.6914]]}}, "values": {"formation_energy_eV_per_atom": -0.265, "energy_above_hull_meV_per_atom": 97, "cohesive_energy_eV_per_atom": 3.62, "band_gap_eV": 0.0, "states_at_fermi_level_per_eV_per_atom": 0.41, "unenhanced_sommerfeld_coefficient_mJ_per_K2_per_mol_of_atoms": 0.96, "density_g_per_cm3": 6.89, "volume_Å3_per_atom": 17.11, "magnetic_order": "none", "dimensions_of_bonding": 3, "is_polar": false, "nearest_neighbours_Å": {"Co–Se": 2.35, "Cu–Se": 2.51}, "neighbours": {"Cu": "6 Se (2 at 2.51 and 4 at 2.58 Å) and 2 Co at 2.75 Å [CuSe₆ octahedron]", "Co": "6 Se at 2.35 to 2.44 Å and 1 Cu at 2.75 Å [CoSe₆ octahedron, angles 82 to 100°]", "Se1": "3 Co (2 at 2.35 and 1 at 2.39 Å) and 1 Cu at 2.51 Å", "Se2": "3 Co (1 at 2.41 and 2 at 2.44 Å) and 2 Cu at 2.58 Å"}, "shortest_distances_of_other_pairs_Å": {"Co–Co": 3.45, "Cu–Cu": 3.61}, "lowest_mixture_of_other_formulas": [{"formula": "Cu3Co9Se16", "space_group": "P-4m2", "share_of_atoms": 0.8, "formation_energy_eV_per_atom": -0.355, "structure_is_by_analogy": true}, {"formula": "CuSe", "space_group": "P-3m1", "share_of_atoms": 0.114, "formation_energy_eV_per_atom": -0.203, "structure_is_from": "our own calculations"}, {"formula": "CoSe2", "space_group": "Pnnm", "share_of_atoms": 0.086, "formation_energy_eV_per_atom": -0.335, "structure_is_from": "the Materials Project"}], "energy_above_that_mixture_meV_per_atom": 71}, "notes_on_the_results": {"notes": ["Through its 6 Se, Cu shares faces with 2 Co, edges with 2 Cu, and corners with 12 Co. Through its 6 Se, Co shares a face with 1 Cu, edges with 6 Co, and corners with 6 Cu.", "The crystal lies 97 meV per atom above another structure of this formula, one built by analogy with a form of CuRh₂Se₄, in space group Fd-3m. That structure has a formation energy of −0.361 eV per atom and 17.6 Å³ per atom, and is listed with 14 atoms in its primitive cell. On its own mesh of k-points, that structure's gap is zero in r²SCAN.", "No lower state came from starting with parallel or opposed spins."]}, "run_times": {"relaxation_and_ground_state": ["The learned potential PET-OMat, first guess at the structure, which DFT may not use (7 atoms): 6 s on 4 vCPUs (AMD EPYC).", "r²SCAN single point, 3 runs (7 atoms): from 9 s (96 k-points, spin-polarised) to 17 s (384 k-points, light settings) on 4 vCPUs, summing to 35 s.", "r²SCAN single point, 16 runs: from 8 s (7 atoms, 324 k-points, spin-polarised, light settings) to 42 s (14 atoms, 240 k-points, spin-polarised, light settings) on 16 vCPUs, summing to 5.4 min.", "r²SCAN relaxation, 2 runs (7 atoms): 15 s (324 k-points, 6 steps) and 17 s (768 k-points, 4 steps) on 16 vCPUs (Intel Xeon).", "r²SCAN single point with band energies (7 atoms, 384 k-points, bands at 483 k-points): 21 s on 16 vCPUs (Intel Xeon).", "Together these used 1.7 vCPU-hours."]}}